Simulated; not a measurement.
{"formula": "Y6Co2Au", "space_group": "Immm", "property": "Mössbauer parameters", "of": {"nucleus": "197Au"}, "method": {"name": "r²SCAN", "program": "dft", "known_error": "Those of linear gold(I) were 11 to 38% too small, and those of square-planar gold(III) up to 1.9 mm/s off, most of all where the measured one is near zero. These runs use the DFT code's usual PAW data, as the ground state did."}, "notes": ["The hyperfine field rests on the calculated magnetic order, leaves out its orbital and dipolar parts, which can be as large, and isn't given as a value. It has hardly been tested at this nucleus, and may be several times off.", "Spin–orbit coupling is left out, which can move the gradients at and beside Au. In our tests it moved some heavy elements' by next to nothing, and Bi's in Bi₂Se₃ by over half.", "The gradients are those of the magnetic state, whose order, uneven filling of the orbitals or slight distortion can give a site a gradient or an asymmetry that the structure's symmetry forbids.", "The line was fitted to shifts from −1.47 to +2.45 mm/s, so one outside that range may be further off.", "The remaining notes are on the crystal's structure and ground state.", "r²SCAN puts the magnetic metals Cr, Fe and Co too low in energy beside many of their compounds, so one that has been made can seem unstable, most of all where that element is among its competing phases.", "r²SCAN can give a metal moments that are too large, or that the real one lacks, and can choose the wrong order."], "structure": {"cell": {"a": 9.37, "b": 9.673, "c": 9.797}, "sites": [["Y", "8l", 0, 0.2943, 0.2201], ["Y", "8m", 0.2067, 0, 0.1783], ["Y", "8n", 0.2922, 0.316, 0], ["Co", "4g", 0, 0.1156, 0], ["Co", "4i", 0, 0, 0.3892], ["Au", "2b", 0, 0.5, 0.5], ["Au", "2d", 0.5, 0, 0.5]], "relaxed_in": "r²SCAN", "starting_structure": "a calculated one from the Alexandria database"}, "values": {"sites": {"Au1": {"isomer_shift_mm_per_s": null, "quadrupole_splitting_mm_per_s": -1.39, "Vzz_1e21_V_per_m2": -13.1, "asymmetry": 0.04, "Vzz_axis": "along b", "contact_hyperfine_field_T": null}, "Au2": {"isomer_shift_mm_per_s": null, "quadrupole_splitting_mm_per_s": -2.24, "Vzz_1e21_V_per_m2": -21.0, "asymmetry": 0.18, "Vzz_axis": "along a", "contact_hyperfine_field_T": null}}}, "ground_state": {"method": "r²SCAN", "program": "dft", "energy_above_hull_meV_per_atom": 40, "magnetic_order": "ferrimagnetic"}, "notes_on_the_results": {"notes": ["The parameters are for atoms at rest. Velocities are for the γ ray of 77.3 keV. The splitting has the sign of eQVzz, for the ground level's tabulated quadrupole moment Q of +547 mb (Stone, IAEA, INDC(NDS)-0833, 2021). A site's number counts its element's sites in the structure's order.", "At Au1 the isomer shift comes out as +4.03 mm/s.", "At Au1 the calculation gives a contact hyperfine field of −7.7 T, counted as positive along the crystal's net spin moment.", "At Au2 the isomer shift comes out as +6.33 mm/s.", "At Au2 the calculation gives a contact hyperfine field of +5.3 T, counted as positive along the crystal's net spin moment.", "By Löwdin's projections in the DFT code, Au1's d orbitals hold 9.60 electrons, and dxy + dx²−y² − (dxz + dyz)/2 − dz² is −0.01, with z along the axis of Vzz; Au2's d orbitals hold 9.54 electrons, and dxy + dx²−y² − (dxz + dyz)/2 − dz² is −0.01, with z along the axis of Vzz. These counts move charge from anions to cations, so they compare only between sites with like neighbours, and to about 0.03 electron. A positive imbalance makes Vzz more positive, but uneven p orbitals, which aren't counted, often outweigh it.", "The isomer shift is against a source in Pt, from the density at the nucleus by a straight line that is fitted to the measured shifts of 12 sites. It misses those by nearly a fifth of their range, so the shift isn't given as a value."]}, "run_times": {"this_property": ["r²SCAN single point with electric field gradients (18 atoms, 500 k-points, spin-polarised): 2.4 min on 16 vCPUs (Intel Xeon).", "r²SCAN single point with electric field gradients on a coarser k-mesh as a check (18 atoms, 6×6×6 k-mesh, spin-polarised): 2.0 min on 16 vCPUs (Intel Xeon).", "r²SCAN single point (18 atoms, 6×6×6 k-mesh, spin-polarised): 1.7 min on 16 vCPUs (AMD EPYC).", "Together these used 97 vCPU-minutes."]}}